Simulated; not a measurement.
{"formula": "Ag2NiCoF7", "space_group": "Imma", "property": "magnetic ground state among collinear orders", "method": {"name": "r²SCAN+U (U = 2.4 eV on Ni and 2.3 eV on Co)", "program": "dft", "known_error": "On oxides and halides with a U in our tests, it told rightly whether a magnet has a net moment or is an antiferromagnet in 158 of 184, missed measured ordered moments by 0.3 μB on average, and gave an order to 10 of 11 that really have none. Its competing phases and elements may have used any of our builds. Put on one zero, their energies agreed within 0.13 meV per atom in nine of ten, but about one magnetic run in fifty ended in another state."}, "notes": ["The moments are spins alone, and a site's is that within a sphere whose radius is about 0.4 of its atom's shortest bond.", "A label such as Ag1 counts that element's sites, in the structure's order.", "In our tests on five chlorides and bromides, the gap in r²SCAN with a U was up to 1.5 eV too narrow. We have tested no fluoride, whose gap may be several eV too narrow."], "caution": "Some of these results are doubtful; see the notes after them.", "values": {"magnetic_order": "ferrimagnetic", "kind_of_order_is_decided_in_this_method": true, "net_moment_μB_per_formula_unit": 2.0, "magnetisation_T": 0.16, "site_moments_μB": {"Ag1": 0.07, "Ni": -1.72, "Co": 3.09, "F1": -0.05, "F2": 0.1, "F3": 0.06}, "list_of_orders": [{"order": "the ground state's order (spins opposed in none of the Ni–Ni pairs at 3.66 Å, all of the Co–Ni pairs at 3.68 Å and none of the Co–Co pairs at 5.25 Å)", "energy_meV_per_magnetic_atom": -45}, {"order": "spins opposed in all of the Ni–Ni pairs at 3.66 Å, half of the Co–Ni pairs at 3.68 Å and all of the Co–Co pairs at 5.25 Å", "energy_meV_per_magnetic_atom": -27}, {"order": "spins opposed in all of the Ni–Ni pairs at 3.66 Å, half of the Co–Ni pairs at 3.68 Å and none of the Co–Co pairs at 5.25 Å", "energy_meV_per_magnetic_atom": -26}, {"order": "parallel spins", "energy_meV_per_magnetic_atom": 0}]}, "structure": {"cell": {"a": 7.311, "b": 10.306, "c": 7.546}, "sites": [["Ag", "4a", 0, 0, 0], ["Ag", "4c", 0.25, 0.25, 0.25], ["Ni", "4d", 0.25, 0.25, 0.75], ["Co", "4b", 0, 0, 0.5], ["F", "4e", 0, 0.25, 0.8502], ["F", "8h", 0, 0.0925, 0.2773], ["F", "16j", 0.194, 0.1158, 0.5674]], "relaxed_in": "r²SCAN+U (U = 2.4 eV on Ni and 2.3 eV on Co)", "starting_structure": "a guess, made by putting other elements into another crystal's structure, and relaxing or resizing it with learned potentials"}, "ground_state": {"method": "r²SCAN+U", "program": "dft", "energy_above_hull_meV_per_atom": 0}, "notes_on_the_results": {"notes": ["By their coarse meshes of k-points, the list's energies can be several meV off.", "Spins are parallel out to 3.66 Å, and opposed in all of the Co–Ni pairs at 3.68 Å and in none of the Co–Co pairs at 5.15 Å. The pairs that F bridges at over 140° are Co–F–Ni at 3.68 Å (140°), all opposed.", "This is the lowest state found from 19 collinear starts. The list's distances and energies, per Ni or Co atom, are from rougher runs with fewer k-points, on one structure close to the final one. With the two compared states relaxed and with the full k-points, this state lies 42 meV per Ni or Co atom below parallel spins. The list leaves out further states.", "The electrons with a U may settle in several states, and this is the lowest that a search found in this cell. The orbitals with a U have less symmetry than the starting structure, and the atoms were free to follow."]}}